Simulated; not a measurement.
{"material": "amorphous In₅₇Ga₃₃Si₁₀ oxide", "nominal_atomic_percent": {"Ga": 12.94, "In": 22.35, "O": 60.78, "Si": 3.92}, "how_its_cells_were_made": "The learned potential PET-MAD-S 1.6 cooled 6 melts of about 101 atoms (starting temperature 3300 to 3500 K) at 73 to 77 K/ps, with its pressure corrected to DFT's, to 45% of their starting temperature, and then to 300 K in a few ps. VASP, in r²SCAN+rVV10 without spin, then relaxed each glass's atoms and volume at 0 K. Springs kept the hot anions from pairing. So fast a quench leaves more disorder than a real glass has, and the composition may really crystallise or unmix.", "cell": "Number 4 of 6. One cell's values scatter about the glass's.", "atoms_in_the_cell": {"Ga": 13, "In": 23, "O": 62, "Si": 4}, "structure": {"method": "A learned potential's quench, last relaxed in r²SCAN+rVV10 by our DFT code.", "cubic_cell_side_angstrom": 10.95, "positions_angstrom": {"Ga": [[1.79, 7.61, 6.47], [0.51, 5.49, 4.08], [7.51, 10.08, 3.45], [3.25, 3.57, 1.08], [5.08, 1.42, 10.88], [3.73, 10.1, 4.53], [6.02, 9.71, 0.75], [2.68, 1.95, 9.64], [7.29, 7.09, 2.46], [8.68, 3.79, 3.15], [0.6, 2.04, 2.25], [1.93, 6.9, 1.43], [0.31, 2.04, 7.87]], "In": [[2.75, 2.4, 4.41], [6.68, 4.32, 0.51], [5.4, 5.53, 8.33], [8.87, 4.03, 9.07], [1.43, 5.02, 9.44], [9.96, 6.0, 0.88], [1.1, 8.93, 3.68], [7.86, 7.82, 8.9], [8.24, 5.76, 5.66], [2.48, 4.77, 6.7], [9.12, 9.12, 0.66], [4.47, 8.94, 8.98], [2.01, 10.45, 7.09], [6.49, 10.24, 6.36], [7.87, 0.72, 8.94], [8.27, 2.5, 6.21], [9.51, 9.01, 6.31], [2.59, 10.04, 0.99], [5.47, 4.06, 4.8], [5.15, 7.11, 5.26], [4.51, 1.6, 7.26], [0.71, 8.06, 9.17], [8.53, 1.46, 1.03]], "O": [[2.16, 3.43, 10.59], [2.25, 2.8, 2.39], [7.08, 5.31, 9.61], [8.52, 4.32, 7.11], [0.31, 0.8, 6.47], [5.85, 6.25, 1.51], [9.88, 2.75, 2.09], [7.26, 8.69, 10.71], [6.58, 0.33, 10.54], [1.67, 4.26, 4.82], [9.35, 2.01, 8.08], [3.33, 6.62, 6.11], [6.72, 1.38, 7.07], [4.58, 5.61, 3.74], [0.33, 9.04, 7.3], [5.37, 0.5, 1.74], [4.6, 2.23, 9.23], [0.67, 7.19, 4.86], [9.74, 7.74, 10.1], [6.02, 5.45, 6.33], [9.26, 1.45, 4.8], [0.57, 0.58, 1.17], [7.15, 2.43, 2.3], [5.01, 3.14, 0.76], [2.61, 8.71, 8.18], [2.33, 9.17, 5.44], [10.56, 10.07, 4.61], [3.37, 5.37, 1.32], [0.65, 5.78, 2.22], [3.27, 0.85, 0.06], [0.58, 1.55, 9.66], [8.65, 10.62, 2.09], [2.41, 1.34, 7.92], [2.73, 10.31, 3.04], [7.07, 6.76, 4.24], [0.83, 1.41, 3.99], [1.56, 6.76, 10.6], [5.83, 7.59, 8.23], [3.98, 3.29, 6.06], [7.88, 2.71, 10.42], [1.06, 9.93, 10.19], [6.45, 0.53, 4.1], [5.18, 9.15, 5.05], [9.03, 7.52, 1.99], [10.36, 4.81, 10.22], [9.71, 4.94, 4.26], [9.51, 0.06, 10.47], [1.08, 6.41, 7.76], [6.54, 8.89, 2.38], [0.93, 3.72, 7.79], [8.06, 9.85, 7.87], [4.36, 9.21, 0.07], [1.04, 8.6, 1.65], [3.47, 7.57, 2.38], [8.72, 7.24, 7.06], [8.22, 4.99, 1.76], [4.88, 10.48, 7.68], [7.94, 9.46, 5.09], [3.46, 0.7, 5.5], [3.49, 4.96, 8.56], [4.79, 2.52, 3.52], [7.49, 3.71, 4.62]], "Si": [[4.38, 6.23, 2.25], [0.2, 0.29, 10.56], [5.91, 1.51, 2.91], [10.67, 0.71, 4.94]]}}, "density": {"method": "The volume that VASP's r²SCAN+rVV10 gave after the learned potential's quench.", "known_error": "It was 4% from the measured density (root mean square) in 45 oxide glasses and dense films.", "g_per_cm3": 5.88}, "thermal_conductivity": {"method": "Calculated by the harmonic theory of Allen and Feldman, in r²SCAN+rVV10 without spin, by our plane-wave PAW DFT code. That relaxed the cell's atoms again at its volume, to 0.003 eV/Å, and found its force constants by perturbation theory, at 500 eV and Γ. They were interpolated to 4×4×4 wavevectors, with the long-ranged forces of the Born charges. A mode's diffusivity sums its couplings to the others by the heat flux, and we gave that sum's delta function a Gaussian's standard deviation of 1 meV, which is four spacings of the lower half of the modes. The modes have Bose–Einstein statistics, and the structure is frozen at every temperature. Anharmonicity, the long free paths of sound waves, any electrons' heat and a film's interfaces are left out.", "known_error": "It usually reads low, and it failed its check on films. For about 55 bulk oxide glasses at room temperature, it gave a median 0.8 of the measured value, and 0.65 to 1.1 for eight in ten. About a quarter of those were measured as diffusivities, which we multiplied by our own heat capacities. For 19 oxide and nitride films the median was 0.8 too, but that range was 0.5 to 1.6, and it predicted the changes between one laboratory's films no better than assuming none. In–Zn and In–Ga–Zn oxides read 0.45 to 0.75, and no oxide of Hf or Zr could be checked. Other temperatures are nearly unchecked, and the cold values can be much lower still, as Si₃N₄'s was at 100 K.", "at_300_k_w_per_m_k": 0.719, "along_x_y_and_z_at_300_k_w_per_m_k": [0.694, 0.717, 0.746], "by_temperature_w_per_m_k": {"100 K": 0.423, "150 K": 0.547, "200 K": 0.628, "250 K": 0.682, "300 K": 0.719, "400 K": 0.764, "500 K": 0.789, "600 K": 0.803}}, "dielectric_response": {"method": "Perturbation theory in r²SCAN+rVV10 by our DFT code, on a shifted 2×2×2 mesh, with the ions' part from the harmonic modes at Γ. One soft mode can dominate that part in a cell.", "known_error": "These weren't themselves checked against measurements. In 356 oxide cells both constants were a median 2% above those of a method in VASP, whose static constant erred by about 25% against measured oxides. That one was 1.6 to 1.8 times too high for five of nine films with much La or Zr, and only 0.4 to 0.6 of the four highest measured constants, those of Nb₂O₅, SrTa₂O₆, LaLuO₃ and a bismuth borate.", "electronic_dielectric_constant": 3.88, "static_dielectric_constant": 15.3, "mean_born_charges_e": {"Ga": 3.0, "In": 3.21, "O": -2.03, "Si": 3.25}}, "run_times": ["r²SCAN+rVV10 relaxation, perturbation theory with a field and Allen–Feldman sums in our DFT code (102 atoms): 639 s on 16 vCPUs (AMD EPYC)."]}